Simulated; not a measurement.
{"formula": "Ag2HgCl4", "space_group": "I-42m", "property": "refractive index and optical absorption", "method": {"name": "r²SCAN+rVV10 by independent particles, moved to HSE06's gap, without excitons, local fields, phonons or spin–orbit coupling", "program": "dft", "known_error": "In our tests on 54 crystals with direct gaps over 1.2 eV, it missed the refractive index measured below the gap by 3% on average, while Abbe numbers were about a quarter too high, and absorption near the edge was often only half the measured."}, "notes": ["If p, d or f levels of Hg form a band edge, spin–orbit coupling mixes them, which can shrink the spread between polarisations.", "The onsets share the error of HSE06's gap. In our tests on 80 compounds of Cu or Ag, HSE06 missed the measured gap by 0.35 eV on average, and was usually too narrow.", "The remaining notes are on the crystal's structure and ground state.", "r²SCAN+rVV10 puts Cu's and Ag's filled d levels too high, so such a compound's gap is typically 1 to 2 eV too narrow, and can close."], "values": {"refractive_index_at_long_wavelengths": 1.94, "electronic_permittivity": 3.76, "refractive_index_at_589_nm": 2.03, "refractive_index_at_589_nm_by_polarisation": {"across c": 2.01, "along c": 2.06}, "birefringence_at_long_wavelengths": 0.048, "birefringence_at_589_nm": 0.045, "abbe_number": null, "onset_of_direct_absorption_at_1_per_μm_eV": 2.56, "onset_above_band_gap_eV": 0.02, "onset_of_direct_absorption_at_10_per_μm_eV": 3.88, "direct_absorption_at_589_nm_per_μm": 0, "efficiency_of_an_ideal_solar_cell_0.5_μm_thick_by_direct_absorption_percent": 11.0}, "structure": {"cell": {"a": 5.414, "c": 12.544}, "sites": [["Ag", "4d", 0, 0.5, 0.25], ["Hg", "2a", 0, 0, 0], ["Cl", "8i", 0.2718, 0.2718, 0.1135]], "relaxed_in": "r²SCAN+rVV10", "starting_structure": "a calculated one, made by putting other elements into a structure from the Materials Project or the Crystallography Open Database and relaxing it with the learned potential PET-OMat"}, "ground_state": {"method": "r²SCAN+rVV10", "program": "dft", "energy_above_hull_meV_per_atom": 87, "magnetic_order": "none"}, "notes_on_the_results": {"notes": ["Every transition is moved up by 1.07 eV, which makes the least direct gap 2.54 eV, as in HSE06. That is also its band gap.", "The transition across r²SCAN+rVV10's least direct gap, at Γ, is allowed: its Kane energy 2|p|²/m is 1.38 eV, as a mean over polarisations (2.1 across c and 0.00 along c). That is summed over the 2 transitions within about 0.03 eV of the lowest.", "Some polarisation reaches 1 per μm at 2.55 eV, and at 2.89 eV all of them do, a spread of 0.35 eV. By axis, it is first reached at 2.55 eV across c and 2.89 eV along c.", "Up to 10 eV, the mean ε₂, smoothed by 0.1 eV, has peaks of 1.9 at 4.3 eV, 1.9 at 5.0 eV, 2.0 at 6.1 eV and 5.9 at 9.1 eV.", "The mean index rises by 0.1508 from 656 to 486 nm, for an Abbe number of 6.8, which doesn't count, since the crystal absorbs at or near those wavelengths.", "Sunlight (AM1.5G) offers 5.8 mA/cm² above the band gap of 2.54 eV, of which a film 500 nm thick on a mirror, with no reflection at its front, absorbs 5.3. With only the radiative loss of a perfect absorber with that gap, a film's efficiency would be 11.0%."]}, "run_times": {"this_property": ["HSE06 single point with band energies (7 atoms, 75 k-points, bands at 5 k-points): 25 s on 16 vCPUs (Intel Xeon).", "r²SCAN+rVV10 single point with independent-particle optics (7 atoms, 5×5×5 k-mesh, 77 bands, k·p interpolation between the k-points): 41 s on 4 vCPUs (Intel Xeon).", "r²SCAN+rVV10 single point with independent-particle optics (7 atoms, 5×5×5 k-mesh, 1 k-point for the optics, 12 empty bands): 38 s on 4 vCPUs (Intel Xeon).", "Together these used 12 vCPU-minutes."]}}